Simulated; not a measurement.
{"formula": "CdBrCl", "space_group": "P3m1", "property": "electric field gradients and quadrupole couplings", "method": {"name": "r²SCAN+rVV10", "program": "dft", "known_error": "In our tests on 74 crystals, 83 quadrupole couplings of various elements lay typically 10% from the measured ones, and within 25% four times in five, though small ones can be far off."}, "notes": ["The gradients are for atoms at rest. Vzz is the tensor's principal value of largest size. A coupling is the size of eQVzz/h, for the isotope's tabulated quadrupole moment Q (Stone, IAEA, INDC(NDS)-0833, 2021).", "The remaining notes are on the crystal's structure and ground state.", "The gap of a halide in r²SCAN+rVV10 is typically 25 to 35% too narrow, by our tests."], "structure": {"cell": {"a": 3.908, "c": 6.05}, "sites": [["Cd", "1a", 0, 0, 0], ["Br", "1b", "1/3", "2/3", 0.2634], ["Cl", "1c", "2/3", "1/3", 0.7672]], "relaxed_in": "r²SCAN+rVV10", "starting_structure": "a calculated one from the Alexandria database"}, "values": {"sites": {"Cd": {"Vzz_1e21_V_per_m2": 1.36, "asymmetry": 0.0}, "Br": {"Vzz_1e21_V_per_m2": -1.34, "asymmetry": 0.0, "isotope": "79Br", "quadrupole_coupling_size_MHz": 9.98, "highest_NQR_line_MHz": 4.99}, "Cl": {"Vzz_1e21_V_per_m2": -4.17, "asymmetry": 0.0, "Vzz_axis": "along c", "isotope": "35Cl", "quadrupole_coupling_size_MHz": 8.24, "highest_NQR_line_MHz": 4.12}}}, "ground_state": {"method": "r²SCAN+rVV10", "program": "dft", "energy_above_hull_meV_per_atom": 7, "magnetic_order": "none"}, "notes_on_the_results": {"notes": ["By Löwdin's projections, Cl's p orbital along the axis of Vzz holds 1.91 electrons, and the two across it 1.87 each on average. These counts move charge from anions to cations, so they compare only between sites with like neighbours, and to about 0.03 electron. In our tests an imbalance of under 0.2 electron followed the gradient poorly."]}, "run_times": {"this_property": ["r²SCAN+rVV10 single point with electric field gradients (3 atoms, 576 k-points): 10 s on 4 vCPUs (Intel Xeon).", "r²SCAN+rVV10 single point (3 atoms, 576 k-points): 8 s on 4 vCPUs (Intel Xeon).", "Together these used 72 vCPU-seconds."]}}